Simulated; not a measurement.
{"formula": "Ag3Cd2RuO6", "space_group": "C2/m", "property": "refractive index and optical absorption", "method": {"name": "r²SCAN by independent particles, moved to HSE06's gap, without excitons, local fields, phonons or spin–orbit coupling", "program": "dft", "known_error": "We have no test on magnets, and in our tests on 54 other crystals with direct gaps over 1.2 eV, it missed the refractive index measured below the gap by 3% on average."}, "notes": ["The onsets share the error of HSE06's gap. In our one test on a magnet of a 4d or 5d metal HSE06's gap was about 2 eV wider than the measured one, and in 44 magnetic insulators of 3d metals it missed by 0.7 eV on average.", "The remaining notes are on the crystal's structure and ground state.", "A non-collinear magnetic order, of which none was calculated, may be lower.", "r²SCAN can choose the wrong magnetic order, or give one to a crystal that really has none."], "caution": "Some of these results are doubtful; see the notes after them.", "structure": {"cell": {"a": 5.681, "b": 9.861, "c": 6.569, "beta": 107.57}, "sites": [["Ag", "2a", 0, 0, 0], ["Ag", "4g", 0, 0.3504, 0], ["Cd", "4h", 0, 0.1666, 0.5], ["Ru", "2d", 0, 0.5, 0.5], ["O", "4i", 0.151, 0, 0.3285], ["O", "8j", 0.084, 0.3553, 0.3292]], "relaxed_in": "r²SCAN", "starting_structure": "a calculated one from the Alexandria database"}, "values": {"refractive_index_at_long_wavelengths": 2.63, "electronic_permittivity": 6.89, "refractive_index_at_589_nm": 3.1, "refractive_index_at_589_nm_by_polarisation": {"along a": 2.89, "along b": 3.03, "perpendicular to the ab plane": 3.37}, "birefringence_at_long_wavelengths": 0.013, "birefringence_at_589_nm": 0.478, "abbe_number": null, "onset_of_direct_absorption_at_1_per_μm_eV": 1.72, "onset_above_band_gap_eV": 0.06, "onset_of_direct_absorption_at_10_per_μm_eV": 2.05, "direct_absorption_at_589_nm_per_μm": 14, "efficiency_of_an_ideal_solar_cell_0.5_μm_thick_by_direct_absorption_percent": 27.6}, "ground_state": {"method": "r²SCAN", "program": "dft", "energy_above_hull_meV_per_atom": 0, "magnetic_order": "antiferromagnetic"}, "notes_on_the_results": {"notes": ["Every transition is moved up by 0.94 eV, which makes the least direct gap 1.69 eV, as in HSE06. The band gap in HSE06 is 1.67 eV, and without phonons nothing is absorbed between the two.", "The transition across r²SCAN's least direct gap is forbidden or nearly so: its Kane energy 2|p|²/m is under 0.01 eV. The first transition at that point whose mean Kane energy is 1 eV or more lies 2.33 eV higher.", "Some polarisation reaches 1 per μm at 1.70 eV, and at 1.86 eV all of them do, a spread of 0.16 eV. The first polarisation lies along a and the last perpendicular to the ab plane, 90° apart.", "Up to 9 eV, the mean ε₂, smoothed by 0.1 eV, has peaks of 5.0 at 2.7 eV and 9.0 at 5.2 eV.", "Light of 589 nm lies above the direct gap, so the index there is the real part of a complex one, which we haven't tested and which can change fast with the wavelength. The mean index doesn't rise from 656 nm to 486, where it is 3.22 and 2.91, so it has no Abbe number.", "Sunlight (AM1.5G) offers 23.5 mA/cm² above the band gap of 1.67 eV, of which a film 500 nm thick on a mirror, with no reflection at its front, absorbs 21.9. With only the radiative loss of a perfect absorber with that gap, a film's efficiency would be 27.6%. That is as uncertain as the absorption near the edge.", "The shift exceeds the gap that it corrects, so the strength of the absorption near the edge is uncertain. Where that absorption is strong, the index is uncertain too, even at long wavelengths. In a magnet one shift for all transitions is crude, and those within an ion's own shell, which colour many such crystals, are missing.", "The remaining notes are on the crystal's structure and ground state.", "Without a U, the gap in r²SCAN of a compound with moments on an open d shell can be several times too narrow.", "The ground state leaves out spin–orbit coupling, which is strong on Ru, and can change or remove the moments, and with them the order and any gap."]}, "run_times": {"this_property": ["HSE06 single point with band energies (24 atoms, 30 k-points, bands at 7 k-points, spin-polarised): 1.9 min on 16 vCPUs (Intel Xeon).", "r²SCAN single point with independent-particle optics (24 atoms, 120 k-points, 60-point k-mesh for the optics, 233 bands, k·p interpolation between the k-points, spin-polarised): 1.8 min on 16 vCPUs (Intel Xeon).", "r²SCAN single point with independent-particle optics (24 atoms, 120 k-points, 1 k-point for the optics, 42 empty bands, spin-polarised): 68 s on 16 vCPUs (Intel Xeon).", "Together these used 77 vCPU-minutes."]}}